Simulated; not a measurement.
{"formula": "C5H11F3N2", "space_group": "P-1", "property": "effective masses", "method": {"name": "r²SCAN+rVV10 without spin–orbit coupling or phonons, as the bare bands' conductivity masses, averaged over each edge's carriers at 300 K", "program": "The DFT code and BoltzTraP2 26.3.1"}, "notes": ["A carrier's mass is the harmonic mean over directions.", "The distance to the next band is the least at one k-point, among the states within 0.1 eV of the edge.", "A density-of-states mass gives the effective density of states at 300 K, and can lie under the conductivity mass where a band isn't parabolic.", "Values are capped at 50 mₑ. A heavier mass is only rough, and the interpolation's noise can make it far too light.", "Coordinates of k are in the reciprocal axes of the conventional cell.", "The remaining notes are on the crystal's structure and ground state.", "In a crystal of molecules, the gap in r²SCAN+rVV10 was typically 35 to 45% narrower than by G₀W₀ in our tests."], "caution": "The crystal's structure or ground state is in some doubt; see the notes after the results.", "values": {"electron_mass_mₑ": 5.1, "electron_masses_by_direction_mₑ": {"at 18° from [110]": 3.3, "at 12° from [011]": 5.6, "at 24° from the normal to the bc plane": 8.8}, "electron_density_of_states_mass_mₑ": 4.6, "effective_density_of_conduction_states_at_300_K_per_cm3": 2.5e+20, "conduction_bottom_at": "zone-boundary point k = (0, 0.5, 0)", "distance_to_the_next_conduction_band_eV": 0.21, "hole_mass_mₑ": 39, "hole_masses_by_direction_mₑ": {"along a": 14, "at 7° from the normal to the ac plane": "over 50", "at 17° from the normal to the ab plane": "over 50"}, "hole_density_of_states_mass_mₑ": 19, "effective_density_of_valence_states_at_300_K_per_cm3": 2.2e+21, "valence_top_at": "zone-boundary point k = (0, 0.5, −0.5)", "distance_to_the_next_valence_band_eV": 0.34}, "structure": {"cell": {"a": 6.925, "b": 8, "c": 8.05, "alpha": 101.41, "beta": 112.71, "gamma": 112.95}, "sites": [["C", "2i", 0.0025, 0.1189, 0.2251], ["C", "2i", 0.1731, 0.3738, 0.5547], ["C", "2i", 0.2358, 0.4914, 0.3426], ["C", "2i", 0.3472, 0.6488, 0.5162], ["C", "2i", 0.404, 0.6894, 0.8531], ["H", "2i", 0.0971, 0.9812, 0.7258], ["H", "2i", 0.1064, 0.7721, 0.1538], ["H", "2i", 0.1209, 0.8932, 0.917], ["H", "2i", 0.1362, 0.0843, 0.2155], ["H", "2i", 0.1106, 0.2735, 0.6188], ["H", "2i", 0.2184, 0.483, 0.2017], ["H", "2i", 0.2745, 0.6173, 0.8967], ["H", "2i", 0.4348, 0.8371, 0.869], ["H", "2i", 0.4512, 0.8068, 0.5593], ["H", "2i", 0.4229, 0.2992, 0.0558], ["H", "2i", 0.457, 0.0884, 0.6746], ["N", "2i", 0.129, 0.3221, 0.3703], ["N", "2i", 0.3055, 0.5722, 0.6458], ["F", "2i", 0.0713, 0.311, 0.8877], ["F", "2i", 0.331, 0.8817, 0.1903], ["F", "2i", 0.2933, 0.0579, 0.5722]], "relaxed_in": "r²SCAN+rVV10", "starting_structure": "a measured one from the Crystallography Open Database"}, "ground_state": {"method": "r²SCAN+rVV10", "program": "dft", "energy_above_hull_meV_per_atom": 186, "magnetic_order": "none"}, "notes_on_the_results": {"notes": ["The valence band comes within 0.02 eV of its top at the zone-boundary point k = (0, 0.5, 0) too.", "Holes, whose edge lies at the zone-boundary point k = (0, 0.5, −0.5): 13.9 mₑ along a, 280 at 7° from the normal to the ac plane and 610 at 17° from the normal to the ab plane, with a harmonic mean of 39.0. Their band comes within 0.02 eV of that edge at the zone-boundary point k = (0, 0.5, 0), where the gap counts as direct. Their density-of-states mass, with all bands and valleys, is 19.4 mₑ. At the edge's own wavevector, the next band lies 0.45 eV lower. Among the states within 0.1 eV of the edge, that vertical distance falls to about 0.34 eV.", "The remaining notes are on the crystal's structure and ground state.", "The crystal's relaxation moved far from the starting structure.", "Its volume ends 8% smaller than in the measured structure from which it began. The calculation leaves out thermal and zero-point expansion."], "on_the_method": {"known_error": "We have no test on crystals of molecules or on bands as narrow as its electrons' and holes', whose masses depend strongly on the functional, and whose real carriers often hop as small polarons."}}, "run_times": {"this_property": ["r²SCAN+rVV10 single point with band energies, 5 runs (42 atoms, 36 k-points): from 5 s (bands at 28 k-points) to 39 s (bands at 291 k-points) on 16 vCPUs, summing to 97 s.", "BoltzTraP2, band interpolation and Boltzmann transport (42 atoms, 4 bands, 359 irreducible k-points): 5 s on 4 vCPUs (AMD EPYC).", "Together these used 26 vCPU-minutes."]}}